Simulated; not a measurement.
{"property": "XPS core-level shifts at a defect", "host": "silicon", "formula": "Si", "space_group": "Fd-3m", "defect": "Ga on a site of Si next to Pt on a site of Si", "symbol": "Ga_Si–Pt_Si(+1)", "charge": 1, "series": ["Core-level shifts of Ga in silicon", "Core-level shifts of the host's atoms around a guest on a site of Si next to Pt on a site of Si in silicon"], "method": "Every value is calculated by DFT, and not measured, in the plane-wave PAW program VASP 6.6.1. The cell has 216 sites, on a lattice from r²SCAN in our DFT code, with one mean-value k-point, a cutoff of 410 eV, a finer grid for the density than usual and the PAW files Ga_d_GW, Pt and Si_GW. The start is the lowest state of this charge in an earlier search of many sites, shapes and spins, in r²SCAN and HSE06. Its relaxation is in the meta-GGA r²SCAN, as a closed shell. That state's bonds, charges and core levels are used to choose at most three atoms, within 5.5 Å of the defect. On that structure, r²SCAN, the screened hybrid HSE06 and the GGA PBEsol give each one's binding energy as the difference of two total energies (ΔSCF), without and with a whole core hole. Its electron leaves the cell, the valence electrons relax, and the atoms and the other core electrons are held. The hole has no spin, and there is no spin–orbit coupling. Such an energy holds a constant of the PAW file, so only its shift is given, from a reference in the same supercell. Our own code aligns each cell with the perfect one by its far atoms' core levels, and takes out the potential of a charged defect's images, as Kumagai and Oba's point charges (Phys. Rev. B 89, 195205) in the crystal's calculated static permittivity. The warm-ups start from neutral atoms' density, which in a charged cell draws a harmless warning from VASP's mixer (BRMIX).", "definitions": "A positive shift is to a higher binding energy. It's that between two peaks of one sample, with one Fermi level, in the limit of few defects. A defect that moves the Fermi level also moves all the peaks together, which isn't counted. A charged defect's own potential is counted, with no screening by free carriers or by a nearby defect of the other sign. The initial-state part is from the Kohn–Sham core level in the ground state, and the screening part is the rest, which is negative where the electrons screen the hole better than at the reference. The final state is the one that an SCF with a closed shell reached, and there are no satellites, widths or intensities. Few atoms lie beside a dilute defect, so a shift doesn't show that its peak could be seen. A small v is a vacancy.", "lab_check": "This method missed its lab check, whose mark was a mean miss of 25%. On 36 shifts of a host's atom with one or two known bonds changed, r²SCAN's mean miss was 0.63 eV, or 56% of the measured shifts' mean size (59% in HSE06 and 52% in PBEsol). Of the 34 that were measured at 0.3 eV or more, it gave 33 the right sign and 1 almost no shift, but it gave the smaller shift of Si–H in silicon the wrong sign. All are lines of O, C, Si, Ge or As, so no metal's line was checked, and none was measured at a lone defect in a bulk crystal. They are of the same bond at a surface, at an interface or in a film, where its strain, screening and charge differ. Our shift was too large in 13 of the 14 where our defect was charged (mostly O–H), and too small in 15 of the 22 where it was neutral. On 6 shifts between two forms of a guest, mostly in heavily doped or implanted samples, r²SCAN's mean miss was 2.55 eV (89%), with every sign right. Most of that miss is from two shifts in SiO₂ between forms of opposite charge, which it made about 2.5 times too large.", "known_error": "In our tests in r²SCAN, a cell about twice as large moved 35 shifts at 16 charged defects by a mean 0.02 eV (1.5% of their mean size) and at most 0.08, and 12 shifts at 6 neutral ones by a mean 0.04 eV (6%) and at most 0.15, at a deep defect in silicon. A cutoff of 600 eV with harder PAW files for the light elements moved 20 shifts by a mean 0.01 eV (0.7%). Like atoms' core levels in the perfect cells differ by up to 0.04 eV, and mostly by under 0.01, so a shift of under 0.1 eV means little. Searching 61 defects again, with three times the random moves, found a lower state at 7 of their 183 stable charges (4%).", "notes": ["Of the reference Pt_Si(0): In the search for starts, another spin was too close to this closed shell to tell which is lower.", "With one k-point, atoms that should be alike beside a deep defect in silicon can differ in their places and shifts, and the most shifted of them is the one given. ", "In our tests on a few gas molecules, the frozen core of this PAW file for Si made Si 2p shifts about 10% larger than all-electron ΔSCF's in PySCF with bonds to F or Cl, and about 20% with bonds to O."], "lines": [{"line": "Ga 2p", "atom": "Ga1", "which": "the defect's own Ga", "neighbours_in_r²SCAN": "3 Si at 2.40 Å and 1 Pt at 2.48 Å", "against": "the line of Ga_Si(-1) in the same crystal", "note": "With the hole the far atoms feel only part of the charge that they do of a hole in the perfect crystal (75% in PBEsol). So some charge may have fallen towards that hole, or another final state may lie close by, and this shift is less sure.", "shift_eV": {"r²SCAN": 1.04, "HSE06": 1.16, "PBEsol": 0.92}, "agreement_between_methods": "The three methods agree on the sign. They span 0.24 eV, or 23% of their mean size.", "parts_in_r²SCAN_eV": {"initial_state": 1.12, "screening": -0.08}, "alignment_and_images_included_in_r²SCAN_eV": 0.41, "reference_sites_in_r²SCAN": [{"neighbours": "4 Si at 2.38 Å"}]}, {"line": "Pt 4f", "atom": "Pt2", "which": "the defect's own Pt", "neighbours_in_r²SCAN": "3 Si at 2.35 to 2.36 Å and 1 Ga at 2.48 Å", "against": "the line of Pt_Si(0) in the same crystal", "no_value": {"r²SCAN": "With the core hole, the far atoms feel about half of the usual charge or less, by a rough test of ours. So unless a filled defect level is only polarised, the valence band may have given the defect much of an electron, leaving a hole spread over the cell, whose energy this cell can't give."}}, {"line": "Si 2p", "atom": "Si3", "which": "the Si whose bonds the defect changes most, or one of several such, which is on or near a site of its own, 2.3 Å from the nearest part of the defect", "neighbours_in_r²SCAN": "1 Pt at 2.35 Å and 3 Si at 2.37 to 2.38 Å", "against": "the line of Si in the perfect crystal", "note": "With the hole the lowest empty level lies only 0.12 eV in r²SCAN and 0.07 eV in PBEsol above the highest filled one, at this k-point, and the far atoms feel only part of the charge that they do of a hole in the perfect crystal (59% in PBEsol). So some charge may have fallen towards that hole, or another final state may lie close by, and this shift is less sure.", "shift_eV": {"r²SCAN": 0.56, "HSE06": 0.66, "PBEsol": 0.48}, "agreement_between_methods": "The three methods agree on the sign. They span 0.18 eV, or 32% of their mean size.", "parts_in_r²SCAN_eV": {"initial_state": 0.7, "screening": -0.14}, "alignment_and_images_included_in_r²SCAN_eV": 0.18, "reference_sites_in_r²SCAN": [{"neighbours": "4 Si at 2.36 Å"}]}], "structure_in_r²SCAN": {"shape": "One Ga lies on a 4-fold site of Si, with 3 Si at 2.40 Å and 1 Pt at 2.48 Å. One Pt lies on a 4-fold site of Si, with 3 Si at 2.35 to 2.36 Å and 1 Ga at 2.48 Å. Those two atoms are 2.48 Å apart.", "largest_force_eV_per_Å": 0.04, "triplet_above_the_closed_shell_at_this_structure_and_k_point_eV": 0.62, "nearest_and_most_shifted_atoms": {"columns": "atom, x, y and z (Å from the defect's middle), and initial-state shift (eV; Ga 2p, Pt 4f and Si 2p) from its own site in the perfect crystal, or for one of the defect's own atoms from its reference", "rows": ["Ga1 0.728 -0.710 0.710 +1.12", "Pt2 -0.728 0.710 -0.710 +0.37", "Si3 0.621 2.069 -2.070 +0.70", "Si4 -2.076 -0.632 -2.099 +0.63", "Si5 -2.077 2.098 0.632 +0.62", "Si6 2.034 0.806 2.027 +0.09", "Si7 2.034 -2.028 -0.806 +0.09", "Si8 -0.794 -2.022 2.022 +0.08", "Si9 3.363 -0.630 3.356 +0.22", "Si10 3.363 -3.357 0.630 +0.22", "Si11 0.634 -3.356 3.355 +0.20", "Si12 -3.435 0.710 1.993 +0.29", "Si13 -3.434 -1.993 -0.710 +0.29", "Si14 -0.694 3.450 2.000 +0.30", "Si15 -3.439 3.449 -0.743 +0.30", "Si16 -3.439 0.743 -3.449 +0.30", "Si17 -0.693 -2.000 -3.451 +0.30", "Si18 1.997 3.439 -0.701 +0.30"]}, "references": {"Ga_Si(-1)": "One Ga lies on a 4-fold site of Si, with 4 Si at 2.38 Å.", "Pt_Si(0)": "One Pt lies on a 4-fold site of Si, with 4 Si at 2.33 to 2.35 Å."}, "primitive_cell_Å": ["0.0000 2.7221 -2.7221", "-2.7221 -2.7221 0.0000", "0.0000 2.7221 2.7221"], "supercell_matrix": [[-3, -6, -3], [-3, 0, 3], [-3, 0, -3]], "nearest_image_Å": 16.3}, "run_times": ["r²SCAN relaxation in VASP, with core levels and a triplet's single point, 3 runs (216 atoms): 1,217 to 1,695 s each on 16 vCPUs (AMD EPYC, Intel Xeon).", "r²SCAN relaxation of the perfect cell in VASP, with core levels (216 atoms): 643 s on 16 vCPUs (AMD EPYC).", "r²SCAN single point in VASP, and its Bader charges in critic2 (216 atoms): 1,472 s on 16 vCPUs (AMD EPYC).", "r²SCAN single points without a core hole and with each, in VASP, from a semilocal warm-up, 4 runs (216 atoms): 589 to 2,099 s each on 16 vCPUs (AMD EPYC, Intel Xeon).", "HSE06 single point without a core hole, in VASP, from a semilocal warm-up, 3 runs (216 atoms): 1,165 to 1,686 s each on 16 vCPUs (AMD EPYC, Intel Xeon).", "HSE06 single point with a core hole, in VASP, from a semilocal warm-up, 4 runs (216 atoms): 1,392 to 2,173 s each on 16 vCPUs (AMD EPYC, Intel Xeon).", "PBEsol single points without a core hole and with each, in VASP, from a semilocal warm-up, 3 runs (216 atoms): 281 to 1,400 s each on 16 vCPUs (AMD EPYC, Intel Xeon).", "PBEsol single point without a core hole, in VASP, from a semilocal warm-up (216 atoms): 143 s on 16 vCPUs (Intel Xeon)."]}